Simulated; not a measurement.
{"formula": "AlSiAsS", "space_group": "P3m1", "property": "lattice thermal conductivity", "of": {"temperature_K": 300}, "method": {"name": "the phonons' Boltzmann equation with three-phonon, four-phonon and isotope scattering, and wave-like tunnelling between branches, on forces from r²SCAN+rVV10", "program": "Our DFT code, phono3py 4.13 and FourPhonon 1.3, with our own scripts for the force constants", "known_error": "In our test of r²SCAN+rVV10 near 300 K on 14 crystals of layers or chains, and none of molecules, it was typically a factor of 1.4 from the measured value, and mostly too high."}, "notes": ["The conductivity is a mean over directions, for the perfect lattice as it is at 0 K, whether or not that survives to this temperature.", "The force constants were fitted to the forces in 150 randomly displaced supercells, with Born charges found by perturbation theory in our DFT code with r²SCAN.", "Across weak bonds the value is the least sure: in three layered crystals, other random supercells moved it by 11 to 24%, and the ratio of the best direction to the worst by up to 37%.", "The strongest bonds set the cubic forces' share, which says little of a loosely held atom.", "The carriers' medians are weighted by the heat that each mode carries, and that of the free path needn't be the product of the other two. These medians follow whichever modes still carry the heat, so more scattering can raise them.", "The carriers' speed along a direction is only its part that way, and the figures that name no direction are of the mean.", "Branches are counted from the lowest at each wavevector.", "The phonons' mesh has 3,969 wavevectors, and a listed mode's share of the heat is that of all its equivalent wavevectors together. The modes nearest Γ also stand for the longer waves that the mesh misses, so their shares, and those of the lowest frequencies, depend on the mesh.", "The grains' walls are taken to scatter every phonon. The values by axis within one grain include tunnelling.", "The crystal is taken as perfectly ordered, and any mixing of its elements on one kind of site, as in a solid solution, would usually lower the conductivity, and greatly if their masses differ widely.", "Wavevectors q are in the reciprocal axes of the conventional cell.", "The remaining notes are on the crystal's structure and ground state.", "The gap in r²SCAN+rVV10 is typically 20 to 30% too narrow, by our tests."], "caution": "Some of these results are doubtful; see the notes after them.", "structure": {"cell": {"a": 3.641, "c": 7.882}, "sites": [["Al", "1a", 0, 0, 0], ["Si", "1a", 0, 0, 0.3082], ["As", "1b", "1/3", "2/3", 0.4474], ["S", "1c", "2/3", "1/3", 0.8759]], "relaxed_in": "r²SCAN+rVV10", "starting_structure": "a calculated one from the Alexandria database"}, "values": {"conductivity_W_per_m_K": 33, "conductivity_by_axis_W_per_m_K": {"a": 48, "b": 48, "c": 2.9}, "isotopically_pure_conductivity_W_per_m_K": 33, "conductivity_in_100_nm_grains_W_per_m_K": 13, "conductivity_by_axis_within_one_100_nm_grain_W_per_m_K": {"a": 19, "b": 19, "c": 1.1}, "frequency_below_which_heat_is_carried_in_100_nm_grains_cm-1": {"50%": 94, "90%": 165}, "percent_of_heat_by_the_lowest_three_branches_in_100_nm_grains": 67, "lattice_thermal_diffusivity_mm2_per_s": 21, "isochoric_heat_capacity_MJ_per_m3_K": 1.56, "heat_carriers": {"median_free_path_nm": 170, "median_speed_km_per_s": 3.3, "median_lifetime_ps": 46, "percent_of_heat_capacity_that_carries_half_the_heat": 2.3}, "heat_carriers_along_the_best_direction": {"median_speed_km_per_s": 2.8, "median_lifetime_ps": 45, "percent_of_heat_capacity_that_carries_half_the_heat": 1.5}, "heat_carriers_along_the_worst_direction": {"median_speed_km_per_s": 1.4, "median_lifetime_ps": 88, "percent_of_heat_capacity_that_carries_half_the_heat": 0.15}, "frequency_below_which_heat_is_carried_cm-1": {"50%": 71, "90%": 135}, "percent_of_heat_by_frequency_cm-1": {"0 to 20": 3, "20 to 40": 21, "40 to 60": 15, "60 to 80": 17, "80 to 100": 16, "100 to 120": 13, "120 to 140": 5, "140 to 160": 4, "over 160": 5}, "percent_of_heat_by_branch": {"1": 16, "2": 30, "3": 34, "4": 9, "5": 9, "6": 1, "7 to 12": 1}, "modes_that_carry_the_most_heat": [{"branch": 3, "at": "q = (1/21, 0, 1/9)", "equivalent_wavevectors": 6, "frequency_cm-1": 33, "speed_km_per_s": 6.1, "lifetime_ps": 270, "percent_of_heat": 3.7}, {"branch": 3, "at": "q = (1/21, 0, 0)", "equivalent_wavevectors": 6, "frequency_cm-1": 33, "speed_km_per_s": 6.4, "lifetime_ps": 210, "percent_of_heat": 3.6}, {"branch": 3, "at": "q = (0, 1/21, 1/9)", "equivalent_wavevectors": 6, "frequency_cm-1": 35, "speed_km_per_s": 6.2, "lifetime_ps": 120, "percent_of_heat": 1.6}, {"branch": 3, "at": "q = (1/21, 1/21, 1/9)", "equivalent_wavevectors": 12, "frequency_cm-1": 56, "speed_km_per_s": 5.7, "lifetime_ps": 78, "percent_of_heat": 1.5}, {"branch": 2, "at": "q = (0, 1/21, 1/9)", "equivalent_wavevectors": 6, "frequency_cm-1": 20, "speed_km_per_s": 3.7, "lifetime_ps": 290, "percent_of_heat": 1.4}, {"branch": 2, "at": "q = (1/21, 0, 0)", "equivalent_wavevectors": 6, "frequency_cm-1": 20, "speed_km_per_s": 3.9, "lifetime_ps": 190, "percent_of_heat": 1.3}, {"branch": 3, "at": "q = (1/21, 1/21, 2/9)", "equivalent_wavevectors": 12, "frequency_cm-1": 57, "speed_km_per_s": 5.4, "lifetime_ps": 61, "percent_of_heat": 1.0}, {"branch": 3, "at": "q = (1/21, 1/21, 0)", "equivalent_wavevectors": 6, "frequency_cm-1": 55, "speed_km_per_s": 5.8, "lifetime_ps": 88, "percent_of_heat": 1.0}], "heat_capacity_weighted_anharmonic_linewidth_percent_of_frequency": 0.51, "cubic_forces_at_classical_thermal_displacements_percent_of_harmonic": 16, "four_phonon_percent_of_heat_carrying_phonons_scattering": 7, "tunnelling_percent_of_conductivity": 0}, "ground_state": {"method": "r²SCAN+rVV10", "program": "our DFT code", "energy_above_hull_meV_per_atom": 102, "magnetic_order": "none"}, "repeats": [{"of": "the phonons' Boltzmann equation", "report": ["Lattice thermal conductivity at 300 K: 33.7 W/(m K), as a mean over directions. phono3py solved the phonons' Boltzmann equation with three-phonon and isotope scattering, and FourPhonon's rates of four-phonon scattering. The force constants were fitted to the forces of VASP's r²SCAN+rVV10 in 150 randomly displaced supercells, with Born charges found by perturbation theory in our DFT code with r²SCAN. VASP repeated the displaced supercells, on our DFT code's structure, and its restoring forces differ by 0.4%. The whole fit was made again, to its forces alone.", "It is 49.0 in the plane of a and b, and 2.96 along c. Across weak bonds the value is the least sure: in three layered crystals, other random supercells moved it by 11 to 24%, and the ratio of the best direction to the worst by up to 37%.", "The heat capacity is 1.56 MJ/(m³ K). In displacements as large as classical thermal motion's, the cubic forces are 16% of the harmonic ones. The strongest bonds set that figure, which says little of a loosely held atom. Over all the modes, most of which carry little heat, the phonons' widths are on average 0.5% of their frequencies. Four-phonon collisions make 7% of the scattering of those that carry the heat.", "Half of the heat is carried by phonons below 71 cm⁻¹, and nine tenths below 136, in a spectrum that reaches 516 and whose widest gap runs from 244 to 324. Half is carried by free paths of over 180 nm, in modes that hold 2.3% of the heat capacity. Half is carried by phonons that are faster than 3.3 km/s, and half by those that live longer than 47 ps. These medians follow whichever modes still carry the heat, so more scattering can raise them. Those figures are of the mean over directions. In the worst one, half of the heat is carried by modes that hold 0.15% of the heat capacity, and the carriers' velocities have a median component that way of 1.4 km/s, and their lifetimes a median of 89 ps. In the best, those are 1.5%, 2.8 km/s and 47 ps.", "It would be 9% higher without four-phonon scattering, 1% higher with one isotope of each element, and 12% lower by relaxation times, which treat every collision as resisting the flow. Tunnelling between modes gives under 0.5% of it. Our own correction for the longest sound waves, which phono3py's mesh samples poorly, gives 6% of it. In grains of 100 nm, whose walls scatter every phonon, it is 13.0 W/(m K), or 39% as much.", "Any Born charges are our DFT code's, and the same programs solved the Boltzmann equation for both."], "run_times": {"this_calculation": ["phono3py and FourPhonon, phonon Boltzmann transport with three-phonon scattering and randomly sampled four-phonon processes, after a fit of force constants to given forces (4 atoms, 3,969 three-phonon q-points): 4.7 min on 16 vCPUs (AMD EPYC)."]}}], "notes_on_the_results": {"notes": ["The conductivity would be 10% higher without four-phonon scattering, and 12% lower in the relaxation-time approximation.", "Our own correction for the longest sound waves, which phono3py's mesh samples poorly, gives 6% of the conductivity.", "By the fitted force constants, the lowest optical mode at Γ is 84 cm⁻¹, moving the atoms mostly perpendicular to c, with 35% of its kinetic energy on S, 28% on Al and 28% on As; and the lowest mode of the waves that double the cell, at A, is 21 cm⁻¹, moving the atoms mostly perpendicular to c, with 47% of its kinetic energy on As, 19% on S, 18% on Si and 16% on Al. Under 40 cm⁻¹ the fit can be off by tens of cm⁻¹, and can hide a weak instability. A mode can be low because its atoms are heavy, so these shares needn't show which atom is held most loosely.", "A separate calculation of its harmonic spectrum, by frozen waves, found no imaginary mode at its own wavevectors."]}, "run_times": {"this_property": ["Our DFT code, r²SCAN+rVV10 single point, 48 runs: from 6 s (32 atoms, 2×2×2 k-mesh) to 19 s (32 atoms, 36 k-points) on 16 vCPUs (AMD EPYC), summing to 7.0 min.", "Our DFT code, r²SCAN+rVV10 single point, 106 runs: from 9 s (16 atoms, 18 k-points) to 17 s (28 atoms, 10 k-points) on 4 vCPUs (AMD EPYC), summing to 21 min.", "Our DFT code, r²SCAN DFPT permittivity and Born charges with their ground state (4 atoms, 243 k-points, further k-points of its own for the field's response): 28 s on 4 vCPUs (AMD EPYC).", "phono3py and FourPhonon, phonon Boltzmann transport with three-phonon scattering and randomly sampled four-phonon processes, after a fit of force constants to given forces (4 atoms, 3,969 three-phonon q-points): 4.3 min on 16 vCPUs (Intel Xeon)."]}}